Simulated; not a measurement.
{"subject": "Diffusion of one W adatom on Mo(110) under 3% of biaxial tension", "series": ["Adatoms on Mo(110) under 3% of biaxial tension, in which the adatom changes", "W adatoms on Mo(110), under strain, in which the biaxial strain changes"], "substrate": "The cell has Mo₆₄ and one adatom, in 11.22 × 11.22 Å at 109°, and is 22.2 Å high. It was cut from the bcc crystal (a = 3.143 Å in r²SCAN+rVV10), with close-packed rows along x, and its lowest 32 atoms are held. The clean slab was relaxed in each semilocal method, also from one random shake, which found nothing lower by over 0.02 eV. No other reconstruction was tried, whatever the real face does.", "method": {"r²SCAN+rVV10": "Plane-wave PAW in the DFT code, with a cutoff of 450 eV (the middle of a smooth one), 3 × 3 k-points centred on Γ, Gaussian smearing of 0.15 eV extrapolated to zero, and a dipole correction. Sites and saddles were run without spin, unless a test of each found a lower magnetic state. Each site and saddle is converged to 0.03 eV/Å on DFT's own forces, and each saddle's DFT curvature along its path is negative or nearly zero, unless a doubt says otherwise. Forces had an SCF tolerance of 1e-6 eV an atom, which is looser than the default. Each energy had the default, and the program's search for lower electronic states.", "PBEsol": "Converged in the same way at its own lattice constant (-0.4%), with a cutoff of 420 eV. Its points began at r²SCAN+rVV10's, and it had no search of its own for other sites or paths.", "RPBE": "Converged in the same way at its own lattice constant (+1.0%), with a cutoff of 420 eV. Its points began at r²SCAN+rVV10's, and it had no search of its own for other sites or paths.", "search": "The learned potential PET-MAD-S v1.6.0 and then PET-OMat-S v1.0.0, corrected to this case's 9 r²SCAN+rVV10 points, proposed the structures. From 6 unlike places it found 1 site and traced 2 paths between sites, and 1 exchange with one surface atom, of which DFT followed the lowest if it came within about 0.6 eV of the hops. Every energy here is DFT's, but which sites a saddle joins, and the stability of each point in other directions, rest on that corrected potential. An exchange that DFT didn't follow can still end far below the adatom's lowest site.", "left_out": "The energies have no zero-point or thermal part, and no spin–orbit coupling. The cell is neutral, and the surface has no defects but those named."}, "known_errors": ["No measurement on a strained, capped, alloyed or partly covered metal was compared. Against 87 measured barriers on flat faces, mostly of metals, r²SCAN+rVV10's median error is 26% (0.08 eV), more often too high than too low, which misses our mark of 20%. Between cases that share an adatom or a substrate and differ by over 0.1 eV, it has the right order in 169 of 186 pairs, with a mean error of 47% of the mean difference. The measurements have errors too, and those of different laboratories sometimes differ severalfold. On the 67 that all three have, the median errors are 25% in r²SCAN+rVV10, 26% in PBEsol and 19% in RPBE.", "Against 26 measured adsorption energies of metal atoms, nearly all on metals, r²SCAN+rVV10's median error is 26% (0.53 eV; always guessing the measured median gives 15%), and it binds too strongly in 21. That misses our mark of 10%.", "A harder search from other starts, begun on another potential, was made for 24 random cases of this sort. It changed none of 31 barriers by over 0.03 eV, and 2 more had a value in only one of the searches. Rearranged structures are only met by chance, and it met one over 0.1 eV below the usual search's lowest in 1 of those cases. In one its lowest site was 1.6 eV (20%) higher.", "In 15 random cases on flat metals, two more layers with a finer k-mesh and more vacuum changed barriers by a mean of 0.01 eV (2% of their mean size) and at most 0.03 eV, and adsorption energies by a mean of 0.04 eV (1% or less of their mean size) and at most 0.14 eV. In 1 case the larger cell gave no barrier. In one more the two cells' lowest sites were unlike structures, 2.8 eV apart.", "In 11 random cases on flat metals, a wider cell changed barriers by a mean of 0.01 eV (3% of their mean size) and at most 0.07 eV, and adsorption energies by a mean of 0.04 eV (1% of their mean size) and at most 0.11 eV. In one more the two cells' lowest sites were unlike structures, 1.1 eV apart."], "meanings": "An adsorption energy is from the clean slab and the free atom, and is negative where the atom binds. A barrier for hopping is the highest saddle on the lowest route that was found from the adatom's lowest site to a copy of it, less that site's energy. A structure counts as rearranged, and not as a site, if an atom of the slab has left its place, or if the adatom lies over 2 Å below where it would touch the slab from above (by covalent radii).", "energies_eV": {"barrier for hopping, in the easiest direction": {"r²SCAN+rVV10": 0.742, "PBEsol": 0.748, "RPBE": 0.699}, "adsorption energy": {"r²SCAN+rVV10": -6.614, "PBEsol": -7.456, "RPBE": -6.185}}, "agreement_between_methods": ["The barrier for hopping spans 0.049 eV among these 3 methods, or 7% of their mean size.", "The adsorption energy spans 1.271 eV among these 3 methods, or 19% of their mean size.", "They agree on the sign of each energy that more than one of them gives."], "rates_per_second": {"about": "At 25, 100, 250 and 400 °C, for crossing one copy of that saddle from the site that its barrier counts from, by transition-state theory with no tunnelling or recrossing. Every method takes r²SCAN+rVV10's prefactors, which treat the adatom alone, on a held slab, as a quantum harmonic oscillator. The prefactors haven't been checked against measurements, and an error of 0.1 eV in a barrier changes a rate 49-fold at 25 °C and 5.6-fold at 400 °C.", "hopping, in the easiest direction": {"prefactor": "1.4e12, 1.4e12, 1.4e12, 1.4e12 (from vibrations of 1.4, 3.3 and 5.3 THz at the site, and 3.2 and 5.4 THz across the saddle)", "r²SCAN+rVV10": "4.1e-1, 1.4e2, 1.0e5, 4.0e6", "PBEsol": "3.3e-1, 1.1e2, 9.0e4, 3.6e6", "RPBE": "2.2e0, 5.2e2, 2.7e5, 8.4e6", "fastest_over_slowest": "6.7, 4.6, 3, 2.3"}}, "routes_in_r²SCAN+rVV10": {"barrier for hopping, in the easiest direction": "Routes of this height span the whole plane. On the corrected potential one of them has 1 move, of 2.8 Å, and advances by (0.9, -2.6) Å."}, "sites_and_saddles_in_r²SCAN+rVV10": {"lowest site": {"place": "a long bridge (the lattice's own site)", "nearest_neighbours_A": "2 Mo at 2.41, 2 Mo at 2.76", "height_over_the_clean_slab's_outermost_atom_A": 1.74, "most_displaced_atom_of_the_slab": "Mo, by 0.13 Å", "adatom's_Bader_charge_e": -0.24, "adatom's_Hirshfeld_moment_muB": 0.0, "change_in_the_work_function_eV": -0.35, "atoms_around_the_adatom_A": "W 0.00 0.00 0.00; Mo 0.96 1.36 -1.74; Mo -0.96 -1.35 -1.74; Mo 1.82 -1.28 -1.63; Mo -1.82 1.29 -1.63; Mo 0.00 0.00 -3.86"}, "saddle of the hop": {"energy_over_the_lowest_site_eV": 0.742, "place": "a short bridge", "nearest_neighbours_A": "2 Mo at 2.35", "height_over_the_clean_slab's_outermost_atom_A": 1.79, "most_displaced_atom_of_the_slab": "Mo, by 0.16 Å", "adatom's_Bader_charge_e": -0.2, "adatom's_Hirshfeld_moment_muB": 0.0, "change_in_the_work_function_eV": -0.31, "adatom's_rough_share_of_the_motion_along_the_path": 0.92, "atoms_around_the_adatom_A": "W 0.00 0.00 0.00; Mo -1.51 -0.01 -1.79; Mo 1.51 0.01 -1.79; Mo 0.42 2.53 -1.70; Mo -0.42 -2.53 -1.70; Mo -2.36 2.63 -1.76; Mo 2.36 -2.64 -1.76; Mo -0.43 1.34 -3.86; Mo 0.43 -1.35 -3.86"}}, "clean_surface": {"work_function_eV": {"r²SCAN+rVV10": 4.62, "PBEsol": 4.6, "RPBE": 4.31}, "top_layer's_d_band_centre_from_the_Fermi_level_eV": {"r²SCAN+rVV10": {"Mo": -0.19}}}, "free_atom": {"moment_muB": {"r²SCAN+rVV10": 6.0, "PBEsol": 6.0, "RPBE": 6.0}, "note": "Each is that method's lowest state, while the real atom has 4 unpaired electrons (by ASE's table)."}, "run_times": ["r²SCAN+rVV10 relaxation of a bulk metal in the DFT code (1 atoms): 9 s on 8 vCPUs (AMD EPYC).", "r²SCAN+rVV10 relaxation of a clean slab (64 atoms): 474 s on 16 vCPUs (AMD EPYC).", "search for sites and paths on the learned potential PET-MAD-S v1.6.0 (65 atoms): 181 s on 8 vCPUs (AMD EPYC).", "r²SCAN+rVV10 single points that steer the search in the DFT code, 2 runs (65 atoms): 133 to 572 s each on 16 vCPUs (Intel Xeon 6975P-C, Intel Xeon Platinum 8375C).", "search for sites and paths on the learned potential PET-OMat-S v1.0.0, corrected to the DFT points so far, 3 runs (65 atoms): 75 to 165 s each on 8 vCPUs (AMD EPYC).", "r²SCAN+rVV10 points that settle a minimum, and its search for lower states, in the DFT code (65 atoms): 868 s on 16 vCPUs (Intel Xeon).", "r²SCAN+rVV10 points that settle a saddle, and its search for lower states, in the DFT code (65 atoms): 1,024 s on 16 vCPUs (Intel Xeon).", "r²SCAN+rVV10 single point of a clean slab, with the search for lower states, in the DFT code (64 atoms): 495 s on 16 vCPUs (AMD EPYC).", "r²SCAN+rVV10 states of a free atom in the DFT code (1 atoms): 31 s on 8 vCPUs (AMD EPYC).", "r²SCAN+rVV10 single points for the adatom's vibrations in the DFT code, 2 runs (65 atoms): 371 to 378 s each on 16 vCPUs (AMD EPYC 9755, Intel Xeon 6975P-C).", "PBEsol relaxation of a bulk metal in the DFT code (1 atoms): 7 s on 8 vCPUs (AMD EPYC).", "PBEsol relaxation of a clean slab, 2 runs (64 atoms): 24 to 215 s each on 16 vCPUs (AMD EPYC).", "PBEsol single point of a clean slab, with the search for lower states, in the DFT code (64 atoms): 201 s on 16 vCPUs (AMD EPYC).", "PBEsol states of a free atom in the DFT code (1 atoms): 13 s on 8 vCPUs (AMD EPYC).", "PBEsol points that settle a minimum, and its search for lower states, in the DFT code (65 atoms): 522 s on 16 vCPUs (Intel Xeon Platinum 8375C).", "PBEsol points that settle a saddle, and its search for lower states, in the DFT code (65 atoms): 259 s on 16 vCPUs (AMD EPYC).", "RPBE relaxation of a bulk metal in the DFT code (1 atoms): 7 s on 8 vCPUs (AMD EPYC).", "RPBE relaxation of a clean slab, 2 runs (64 atoms): 21 to 358 s each on 16 vCPUs (AMD EPYC).", "RPBE single point of a clean slab, with the search for lower states, in the DFT code (64 atoms): 297 s on 16 vCPUs (AMD EPYC).", "RPBE states of a free atom in the DFT code (1 atoms): 13 s on 8 vCPUs (AMD EPYC).", "RPBE points that settle a minimum, and its search for lower states, in the DFT code (65 atoms): 306 s on 16 vCPUs (AMD EPYC).", "RPBE points that settle a saddle, and its search for lower states, in the DFT code (65 atoms): 763 s on 16 vCPUs (Intel Xeon)."]}